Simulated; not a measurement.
{"formula": "C6H4N2O7U", "space_group": "P2_12_12_1", "property": "spin–orbit splittings at the band edges", "method": {"name": "r²SCAN with spin–orbit coupling", "program": "dft", "known_error": "In our tests on 11 semiconductors with no atom heavier than tellurium, r²SCAN's split-off energies were typically 5% under the measured ones (in Carrier and Wei, arXiv:cond-mat/0403409), while its gaps are usually too narrow, and its spin splittings have had only one test against measurement (Sakano et al., arXiv:1205.3005)."}, "notes": ["The bands, and so the gap, were made self-consistent with spin–orbit coupling, with no atom moved.", "Coordinates of k are in the reciprocal axes of the conventional cell.", "The remaining notes are on the crystal's structure and ground state.", "Where empty 5f levels set the gap, that in r²SCAN+rVV10 can be far narrower than a hybrid functional's, and we haven't tested it against measurement.", "With spin–orbit coupling a gap in r²SCAN+rVV10 is usually too narrow, so it needn't be nearer the real one than the gap without."], "caution": "Some of these results are doubtful; see the notes after them.", "structure": {"cell": {"a": 8.826, "b": 9.85, "c": 10.294}, "sites": [["U", "4a", 0.0931, 0.0835, 0.46], ["C", "4a", 0.01, 0.3719, 0.3063], ["C", "4a", 0.0535, 0.4279, 0.4354], ["C", "4a", 0.059, 0.5648, 0.4676], ["C", "4a", 0.1256, 0.3713, 0.6414], ["C", "4a", 0.1296, 0.5085, 0.6742], ["C", "4a", 0.1621, 0.2556, 0.7308], ["O", "4a", 0.0059, 0.2445, 0.2981], ["O", "4a", 0.0177, 0.9521, 0.285], ["O", "4a", 0.0939, 0.566, 0.9783], ["O", "4a", 0.1668, 0.1403, 0.6739], ["O", "4a", 0.1871, 0.8664, 0.5274], ["O", "4a", 0.183, 0.2785, 0.8475], ["O", "4a", 0.2222, 0.8921, 0.8965], ["N", "4a", 0.089, 0.3333, 0.5221], ["N", "4a", 0.0984, 0.6044, 0.587], ["H", "4a", 0.0324, 0.6421, 0.3961], ["H", "4a", 0.1387, 0.7901, 0.5737], ["H", "4a", 0.1582, 0.5396, 0.7722], ["H", "4a", 0.2537, 0.1792, 0.9565]], "relaxed_in": "r²SCAN+rVV10", "starting_structure": "a measured one from the Crystallography Open Database"}, "values": {"r²SCAN_gap_without_the_coupling_eV": 2.57, "r²SCAN_gap_with_the_coupling_eV": 2.38, "valence_top_at": "near k = (0, 0.46, 0)", "conduction_bottom_at": "zone-boundary point k = (0, 0, 0.5)", "valence_spin_splitting_meV": 5, "valence_spin_splitting_coefficient_α_eV_Å": 0.1, "conduction_spin_splitting_meV": 0, "conduction_spin_splitting_coefficient_α_eV_Å": "under 0.05"}, "ground_state": {"method": "r²SCAN+rVV10", "program": "dft", "energy_above_hull_meV_per_atom": 167, "magnetic_order": "none"}, "notes_on_the_results": {"notes": ["r²SCAN's gap with the coupling, 2.38 eV, is well under HSE06's with spin–orbit coupling, 4.12, which can make the spin splittings many times too large.", "Without the coupling, neither edge is a threefold level that lies clear of the other bands, so no split-off energy is given.", "Spins at the valence edge: the band's two branches lie 4.7 meV apart. The edge lies 0.027 Å⁻¹ from the zone-boundary point k = (0, 0.5, 0), where time reversal makes them meet, and 1.1 meV higher than the band there. Near that point they part by 2αk, with a linear coefficient α of 0.10 eV Å along [0 1 0] and next to nothing across it. The spins keep mostly to one axis, along [0 1 0]. Their component along it makes up 100% of their squared length, with each direction of k weighted by its splitting squared. Rashba's pattern makes up 0% of the spins' squared length, with the same weights.", "Spins at the conduction edge: the band's two branches lie within 1 meV of each other. Near the zone-boundary point k = (0, 0, 0.5) they have no splitting that is linear in k, or one with a coefficient under 0.05 eV Å. The fit gives about 0.023, which is too small to be resolved here.", "The remaining notes are on the crystal's structure and ground state.", "An estimate puts this formula's other structure higher. It rests on a stored DFT result in the DFT code's r²SCAN, shifted by a fit to the scale of the DFT code's r²SCAN+rVV10. Only the shift depends on a structure that a learned potential relaxed.", "The ground state's band edges weren't searched for again with spin–orbit coupling, so its gap with that may be too wide."]}, "run_times": {"this_property": ["r²SCAN single point, 2 runs (80 atoms): 27 s (3×3×3 k-mesh) and 86 s (54 k-points) on 16 vCPUs (Intel Xeon).", "r²SCAN single point with band energies, 3 runs (80 atoms, 3×3×3 k-mesh): from 62 s (bands at 25 k-points) to 86 s (bands at 33 k-points) on 16 vCPUs, summing to 3.5 min.", "r²SCAN+SOC single point with band energies (80 atoms, 3×3×3 k-mesh, with a search for the band edges over many further k-points): 14 min on 16 vCPUs (Intel Xeon).", "Together these used 5.1 vCPU-hours."]}}